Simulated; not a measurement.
{"formula": "EuOs4Sb12", "space_group": "Im-3", "property": "sound speeds, the Debye temperature, and rough estimates of the thermal conductivity", "method": {"name": "Christoffel's equation for sound, starting from the crystal as relaxed in r²SCAN", "program": "dft", "run_in": "r²SCAN", "by_quantity": ["Debye temperature, longitudinal speed of sound, transverse speed of sound: r²SCAN, from the elastic constants"], "in_general": "The elastic constants, from strained cells in the ground state's own method, give the speeds and the Debye temperature. Cahill's model gives the conductivity of a glass, and Slack's formula a rough one for the crystal, with no scattering calculated and the anharmonicity guessed from Poisson's ratio. In our test on 51 measured crystals, with r²SCAN's elastic constants, Slack's was typically off by a factor of 2.6, either way. The ground state's own program gives the stresses. Our own scripts fit the elastic constants to them, and apply the published formulas."}, "structure": {"cell": {"a": 9.372}, "sites": [["Eu", "2a", 0, 0, 0], ["Os", "8c", 0.25, 0.25, 0.25], ["Sb", "24g", 0, 0.1567, 0.3406]], "relaxed_in": "r²SCAN", "starting_structure": "a calculated one from the Materials Project"}, "values": {"longitudinal_sound_speed_of_a_polycrystal_in_km/s": 4.35, "shear_sound_speed_of_a_polycrystal_in_km/s": 2.41, "Debye_mean_of_the_sound_speeds_in_km/s": 2.67, "highest_sound_speed_in_any_direction_in_km/s": 4.69, "lowest_sound_speed_in_any_direction_in_km/s": 2.15, "acoustic_impedance_of_a_polycrystal_in_MRayl": 41.6, "Debye_temperature_from_the_elastic_constants_in_K": 275, "least_lattice_thermal_conductivity_at_300_K_by_Cahill's_model_in_W/(m_K)": 0.58, "lattice_thermal_conductivity_at_300_K_by_Slack's_formula_in_W/(m_K)": null}, "notes_on_the_results": {"notes": ["Sound, from the elastic constants by the DFT code's r²SCAN: in a polycrystal 4.35 km/s lengthwise and 2.41 in shear, from a bulk modulus of 107 GPa, a shear modulus of 55.7 GPa and a density of 9.58 g/cm³. Its acoustic impedance is 41.6 MRayl.", "The three waves' speeds in km/s are 4.69, 2.15 and 2.15 along a. Over all directions they range from 2.15 to 4.69.", "Debye temperature: 275 K, from a mean speed of 2.67 km/s, which is over the single crystal's directions and weights the slowest waves most.", "Cahill's model gives 0.58 W/(m K) at 300 K for the conductivity that its lattice would have as a glass, which is roughly the least that it could have.", "In r²SCAN it is a metal, whose electrons carry and scatter heat, so Slack's estimate is left out."]}, "run_times": {"this_calculation": ["r²SCAN relaxation in a fixed cell for the elastic constants, 3 runs (17 atoms, 9×9×9 k-mesh, spin-polarised): from 3.7 min (3 steps) to 14 min (5 steps) on 16 vCPUs, summing to 29 min."]}}